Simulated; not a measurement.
{"formula": "Sc2(SeO3)3·3H2O", "space_group": "R3c", "property": "infrared spectrum", "method": {"name": "r²SCAN, from the harmonic vibrations at Γ and the Born charges", "program": "dft", "known_error": "In our tests of r²SCAN on 200 measured infrared and Raman lines of 41 crystals, half of the frequencies were within 1.6% and nine in ten within 7%, soft ones worst, but no intensity was compared with a measurement."}, "notes": ["By symmetry, the optical modes are 22A1 + 45E, seen in both Raman and infrared spectra; and 23A2, seen in neither.", "Only a few kinds of bond are examined in naming a mode's motion, so it may also stretch others.", "The lines are at their harmonic, transverse frequencies. Stability away from Γ wasn't calculated. Intensities are areas, averaged over directions and for a mole of the formula as it's written. A relative one has the largest as 100, and is null where symmetry forbids the line. Brackets give the direction of the field that is absorbed. Only the main shares of the kinetic energy are given.", "Harmonic stretches of bonds to H lie several per cent above the real ones.", "The remaining notes are on the crystal's structure and ground state.", "The gap in r²SCAN is typically 20 to 30% too narrow, by our tests."], "caution": "Some of these results are doubtful; see the notes after them.", "values": {"infrared_active_lines": 67, "strongest_line_cm-1": 3384, "its_intensity_km_per_mol": 2566, "total_intensity_km_per_mol": 19162, "highest_polar_longitudinal_frequency_cm-1": 3654, "lines": [{"frequency_cm-1": 49, "symmetry": "E (⊥ c)", "relative_intensity": 0, "raman_active": true, "kinetic_energy": "O 73%, Se 17%", "motion": "turns SeO₃ groups"}, {"frequency_cm-1": 60, "symmetry": "A1 (∥ c)", "relative_intensity": 0, "raman_active": true, "kinetic_energy": "Se 62%, O 37%", "motion": "shifts SeO₃ groups"}, {"frequency_cm-1": 60, "symmetry": "E (⊥ c)", "relative_intensity": 0, "raman_active": true, "kinetic_energy": "Se 52%, O 37%", "motion": "shifts SeO₃ groups"}, {"frequency_cm-1": 67, "symmetry": "A2", "relative_intensity": null, "raman_active": false, "kinetic_energy": "O 66%, Se 20%"}, {"frequency_cm-1": 73, "symmetry": "A2", "relative_intensity": null, "raman_active": false, "kinetic_energy": "Se 54%, O 39%", "motion": "shifts SeO₃ groups"}, {"frequency_cm-1": 77, "symmetry": "E (⊥ c)", "relative_intensity": 0, "raman_active": true, "kinetic_energy": "Se 50%, O 38%", "motion": "shifts SeO₃ groups"}, {"frequency_cm-1": 94, "symmetry": "E (⊥ c)", "relative_intensity": 0, "raman_active": true, "kinetic_energy": "O 63%, Se 27%"}, {"frequency_cm-1": 95, "symmetry": "A2", "relative_intensity": null, "raman_active": false, "kinetic_energy": "Se 54%, O 44%", "motion": "shifts SeO₃ groups"}, {"frequency_cm-1": 97, "symmetry": "A1 (∥ c)", "relative_intensity": 0, "raman_active": true, "kinetic_energy": "Se 62%, O 26%", "motion": "shifts SeO₃ groups"}, {"frequency_cm-1": 98, "symmetry": "E (⊥ c)", "relative_intensity": 1, "raman_active": true, "kinetic_energy": "O 69%, Se 18%", "motion": "shifts H₂O groups"}, {"frequency_cm-1": 111, "symmetry": "E (⊥ c)", "relative_intensity": 2, "raman_active": true, "kinetic_energy": "Se 52%, O 39%", "motion": "shifts SeO₃ groups"}, {"frequency_cm-1": 120, "symmetry": "E (⊥ c)", "relative_intensity": 0, "raman_active": true, "kinetic_energy": "O 69%, Se 16%"}, {"frequency_cm-1": 120, "symmetry": "A1 (∥ c)", "relative_intensity": 0, "raman_active": true, "kinetic_energy": "O 93%", "motion": "shifts H₂O groups"}, {"frequency_cm-1": 127, "symmetry": "A2", "relative_intensity": null, "raman_active": false, "kinetic_energy": "O 66%, Se 30%"}, {"frequency_cm-1": 132, "symmetry": "A2", "relative_intensity": null, "raman_active": false, "kinetic_energy": "O 65%, Se 30%"}, {"frequency_cm-1": 133, "symmetry": "A1 (∥ c)", "relative_intensity": 1, "raman_active": true, "kinetic_energy": "O 75%, Se 20%", "motion": "turns SeO₃ groups"}, {"frequency_cm-1": 134, "symmetry": "E (⊥ c)", "relative_intensity": 0, "raman_active": true, "kinetic_energy": "Se 48%, O 46%", "motion": "shifts SeO₃ groups"}, {"frequency_cm-1": 153, "symmetry": "E (⊥ c)", "relative_intensity": 0, "raman_active": true, "kinetic_energy": "O 65%, Se 29%"}, {"frequency_cm-1": 161, "symmetry": "E (⊥ c)", "relative_intensity": 0, "raman_active": true, "kinetic_energy": "O 75%, Se 16%"}, {"frequency_cm-1": 175, "symmetry": "A1 (∥ c)", "relative_intensity": 0, "raman_active": true, "kinetic_energy": "O 82%", "motion": "shifts H₂O groups"}, {"frequency_cm-1": 175, "symmetry": "E (⊥ c)", "relative_intensity": 0, "raman_active": true, "kinetic_energy": "O 76%"}, {"frequency_cm-1": 177, "symmetry": "A2", "relative_intensity": null, "raman_active": false, "kinetic_energy": "O 72%", "motion": "shifts H₂O groups"}, {"frequency_cm-1": 178, "symmetry": "E (⊥ c)", "relative_intensity": 0, "raman_active": true, "kinetic_energy": "O 68%, Sc 16%"}, {"frequency_cm-1": 187, "symmetry": "E (⊥ c)", "relative_intensity": 0, "raman_active": true, "kinetic_energy": "O 83%"}, {"frequency_cm-1": 204, "symmetry": "A2", "relative_intensity": null, "raman_active": false, "kinetic_energy": "O 74%, Sc 15%"}, {"frequency_cm-1": 209, "symmetry": "A1 (∥ c)", "relative_intensity": 0, "raman_active": true, "kinetic_energy": "O 62%, Sc 32%"}, {"frequency_cm-1": 216, "symmetry": "E (⊥ c)", "relative_intensity": 0, "raman_active": true, "kinetic_energy": "O 60%, Sc 31%"}, {"frequency_cm-1": 227, "symmetry": "A1 (∥ c)", "relative_intensity": 0, "raman_active": true, "kinetic_energy": "O 80%", "motion": "turns SeO₃ groups"}, {"frequency_cm-1": 250, "symmetry": "E (⊥ c)", "relative_intensity": 1, "raman_active": true, "kinetic_energy": "O 56%, Sc 29%"}, {"frequency_cm-1": 259, "symmetry": "E (⊥ c)", "relative_intensity": 4, "raman_active": true, "kinetic_energy": "O 73%, Sc 21%"}, {"frequency_cm-1": 261, "symmetry": "A1 (∥ c)", "relative_intensity": 25, "raman_active": true, "kinetic_energy": "O 51%, Sc 36%"}, {"frequency_cm-1": 264, "symmetry": "A2", "relative_intensity": null, "raman_active": false, "kinetic_energy": "O 48%, Sc 46%"}, {"frequency_cm-1": 269, "symmetry": "E (⊥ c)", "relative_intensity": 0, "raman_active": true, "kinetic_energy": "O 52%, Sc 41%"}, {"frequency_cm-1": 284, "symmetry": "A2", "relative_intensity": null, "raman_active": false, "kinetic_energy": "Sc 51%, O 38%"}, {"frequency_cm-1": 299, "symmetry": "E (⊥ c)", "relative_intensity": 1, "raman_active": true, "kinetic_energy": "O 66%, Sc 29%"}, {"frequency_cm-1": 316, "symmetry": "E (⊥ c)", "relative_intensity": 60, "raman_active": true, "kinetic_energy": "O 77%, Sc 20%", "motion": "bends SeO₃ groups"}, {"frequency_cm-1": 341, "symmetry": "A1 (∥ c)", "relative_intensity": 20, "raman_active": true, "kinetic_energy": "O 70%, Sc 25%", "motion": "stretches Sc–O"}, {"frequency_cm-1": 341, "symmetry": "A2", "relative_intensity": null, "raman_active": false, "kinetic_energy": "O 91%"}, {"frequency_cm-1": 355, "symmetry": "E (⊥ c)", "relative_intensity": 0, "raman_active": true, "kinetic_energy": "O 84%", "motion": "bends SeO₃ groups"}, {"frequency_cm-1": 367, "symmetry": "E (⊥ c)", "relative_intensity": 0, "raman_active": true, "kinetic_energy": "O 80%", "motion": "shifts H₂O groups"}, {"frequency_cm-1": 371, "symmetry": "E (⊥ c)", "relative_intensity": 0, "raman_active": true, "kinetic_energy": "O 73%", "motion": "shifts H₂O groups"}, {"frequency_cm-1": 381, "symmetry": "A1 (∥ c)", "relative_intensity": 16, "raman_active": true, "kinetic_energy": "O 72%", "motion": "bends SeO₃ groups"}, {"frequency_cm-1": 381, "symmetry": "A2", "relative_intensity": null, "raman_active": false, "kinetic_energy": "O 78%, Se 15%"}, {"frequency_cm-1": 390, "symmetry": "E (⊥ c)", "relative_intensity": 16, "raman_active": true, "kinetic_energy": "O 61%, Sc 30%", "motion": "stretches Sc–O"}, {"frequency_cm-1": 413, "symmetry": "A2", "relative_intensity": null, "raman_active": false, "kinetic_energy": "O 80%"}, {"frequency_cm-1": 413, "symmetry": "A1 (∥ c)", "relative_intensity": 3, "raman_active": true, "kinetic_energy": "O 71%, Sc 19%", "motion": "stretches Sc–O"}, {"frequency_cm-1": 445, "symmetry": "E (⊥ c)", "relative_intensity": 4, "raman_active": true, "kinetic_energy": "O 59%, H 18%", "motion": "bends SeO₃ groups"}, {"frequency_cm-1": 454, "symmetry": "E (⊥ c)", "relative_intensity": 21, "raman_active": true, "kinetic_energy": "O 48%, H 30%, Sc 17%", "motion": "stretches Sc–O"}, {"frequency_cm-1": 458, "symmetry": "E (⊥ c)", "relative_intensity": 3, "raman_active": true, "kinetic_energy": "H 62%, O 30%", "motion": "turns H₂O groups"}, {"frequency_cm-1": 461, "symmetry": "A1 (∥ c)", "relative_intensity": 0, "raman_active": true, "kinetic_energy": "O 62%, Sc 18%, Se 15%", "motion": "bends SeO₃ groups"}, {"frequency_cm-1": 462, "symmetry": "E (⊥ c)", "relative_intensity": 3, "raman_active": true, "kinetic_energy": "H 45%, O 42%"}, {"frequency_cm-1": 468, "symmetry": "A2", "relative_intensity": null, "raman_active": false, "kinetic_energy": "O 46%, H 23%, Sc 22%", "motion": "stretches Sc–O"}, {"frequency_cm-1": 481, "symmetry": "A1 (∥ c)", "relative_intensity": 2, "raman_active": true, "kinetic_energy": "H 82%, O 15%", "motion": "turns H₂O groups"}, {"frequency_cm-1": 502, "symmetry": "A2", "relative_intensity": null, "raman_active": false, "kinetic_energy": "O 46%, H 44%"}, {"frequency_cm-1": 503, "symmetry": "A1 (∥ c)", "relative_intensity": 6, "raman_active": true, "kinetic_energy": "O 79%, Se 17%", "motion": "bends SeO₃ groups"}, {"frequency_cm-1": 508, "symmetry": "E (⊥ c)", "relative_intensity": 0, "raman_active": true, "kinetic_energy": "O 65%, Se 16%", "motion": "bends SeO₃ groups"}, {"frequency_cm-1": 515, "symmetry": "A2", "relative_intensity": null, "raman_active": false, "kinetic_energy": "O 55%, H 20%", "motion": "bends SeO₃ groups"}, {"frequency_cm-1": 523, "symmetry": "E (⊥ c)", "relative_intensity": 30, "raman_active": true, "kinetic_energy": "O 63%, H 17%", "motion": "bends SeO₃ groups"}, {"frequency_cm-1": 641, "symmetry": "E (⊥ c)", "relative_intensity": 8, "raman_active": true, "kinetic_energy": "H 65%, O 28%", "motion": "turns H₂O groups"}, {"frequency_cm-1": 645, "symmetry": "E (⊥ c)", "relative_intensity": 0, "raman_active": true, "kinetic_energy": "H 66%, O 25%", "motion": "turns H₂O groups"}, {"frequency_cm-1": 645, "symmetry": "A1 (∥ c)", "relative_intensity": 7, "raman_active": true, "kinetic_energy": "H 64%, O 26%", "motion": "turns H₂O groups"}, {"frequency_cm-1": 665, "symmetry": "A2", "relative_intensity": null, "raman_active": false, "kinetic_energy": "H 86%", "motion": "turns H₂O groups"}, {"frequency_cm-1": 685, "symmetry": "E (⊥ c)", "relative_intensity": 33, "raman_active": true, "kinetic_energy": "H 57%, O 38%", "motion": "turns H₂O groups"}, {"frequency_cm-1": 690, "symmetry": "E (⊥ c)", "relative_intensity": 35, "raman_active": true, "kinetic_energy": "H 52%, O 39%"}, {"frequency_cm-1": 699, "symmetry": "A1 (∥ c)", "relative_intensity": 1, "raman_active": true, "kinetic_energy": "H 86%", "motion": "turns H₂O groups"}, {"frequency_cm-1": 705, "symmetry": "E (⊥ c)", "relative_intensity": 38, "raman_active": true, "kinetic_energy": "H 51%, O 41%"}, {"frequency_cm-1": 709, "symmetry": "A2", "relative_intensity": null, "raman_active": false, "kinetic_energy": "H 81%, O 16%", "motion": "turns H₂O groups"}, {"frequency_cm-1": 720, "symmetry": "E (⊥ c)", "relative_intensity": 3, "raman_active": true, "kinetic_energy": "O 73%", "motion": "stretches Se–O antisymmetrically"}, {"frequency_cm-1": 724, "symmetry": "A1 (∥ c)", "relative_intensity": 31, "raman_active": true, "kinetic_energy": "O 53%, H 35%", "motion": "stretches Se–O antisymmetrically"}, {"frequency_cm-1": 728, "symmetry": "E (⊥ c)", "relative_intensity": 15, "raman_active": true, "kinetic_energy": "O 70%, H 17%", "motion": "stretches Se–O antisymmetrically"}, {"frequency_cm-1": 733, "symmetry": "E (⊥ c)", "relative_intensity": 0, "raman_active": true, "kinetic_energy": "H 47%, O 44%"}, {"frequency_cm-1": 782, "symmetry": "A2", "relative_intensity": null, "raman_active": false, "kinetic_energy": "O 71%, H 17%", "motion": "stretches Se–O antisymmetrically"}, {"frequency_cm-1": 804, "symmetry": "A1 (∥ c)", "relative_intensity": 51, "raman_active": true, "kinetic_energy": "O 86%", "motion": "stretches Se–O antisymmetrically"}, {"frequency_cm-1": 821, "symmetry": "A2", "relative_intensity": null, "raman_active": false, "kinetic_energy": "O 87%", "motion": "stretches Se–O"}, {"frequency_cm-1": 844, "symmetry": "E (⊥ c)", "relative_intensity": 10, "raman_active": true, "kinetic_energy": "O 91%", "motion": "stretches Se–O symmetrically"}, {"frequency_cm-1": 859, "symmetry": "E (⊥ c)", "relative_intensity": 0, "raman_active": true, "kinetic_energy": "O 88%", "motion": "stretches Se–O symmetrically"}, {"frequency_cm-1": 863, "symmetry": "A1 (∥ c)", "relative_intensity": 3, "raman_active": true, "kinetic_energy": "O 91%", "motion": "stretches Se–O symmetrically"}, {"frequency_cm-1": 876, "symmetry": "A2", "relative_intensity": null, "raman_active": false, "kinetic_energy": "O 87%", "motion": "stretches Se–O"}, {"frequency_cm-1": 1644, "symmetry": "E (⊥ c)", "relative_intensity": 6, "raman_active": true, "kinetic_energy": "H 93%", "motion": "bends H₂O groups"}, {"frequency_cm-1": 1647, "symmetry": "E (⊥ c)", "relative_intensity": 10, "raman_active": true, "kinetic_energy": "H 93%", "motion": "bends H₂O groups"}, {"frequency_cm-1": 1654, "symmetry": "A1 (∥ c)", "relative_intensity": 8, "raman_active": true, "kinetic_energy": "H 93%", "motion": "bends H₂O groups"}, {"frequency_cm-1": 1657, "symmetry": "A2", "relative_intensity": null, "raman_active": false, "kinetic_energy": "H 93%", "motion": "bends H₂O groups"}, {"frequency_cm-1": 3380, "symmetry": "E (⊥ c)", "relative_intensity": 71, "raman_active": true, "kinetic_energy": "H 94%", "motion": "stretches O–H"}, {"frequency_cm-1": 3384, "symmetry": "E (⊥ c)", "relative_intensity": 100, "raman_active": true, "kinetic_energy": "H 95%", "motion": "stretches O–H"}, {"frequency_cm-1": 3392, "symmetry": "A1 (∥ c)", "relative_intensity": 0, "raman_active": true, "kinetic_energy": "H 94%", "motion": "stretches O–H"}, {"frequency_cm-1": 3409, "symmetry": "A2", "relative_intensity": null, "raman_active": false, "kinetic_energy": "H 94%", "motion": "stretches O–H"}, {"frequency_cm-1": 3634, "symmetry": "E (⊥ c)", "relative_intensity": 3, "raman_active": true, "kinetic_energy": "H 94%", "motion": "stretches O–H"}, {"frequency_cm-1": 3636, "symmetry": "A1 (∥ c)", "relative_intensity": 84, "raman_active": true, "kinetic_energy": "H 94%", "motion": "stretches O–H"}, {"frequency_cm-1": 3642, "symmetry": "E (⊥ c)", "relative_intensity": 4, "raman_active": true, "kinetic_energy": "H 94%", "motion": "stretches O–H"}, {"frequency_cm-1": 3644, "symmetry": "A2", "relative_intensity": null, "raman_active": false, "kinetic_energy": "H 94%", "motion": "stretches O–H"}]}, "structure": {"cell": {"a": 9.664, "c": 20.813}, "sites": [["Sc", "6a", 0, 0, 0], ["Sc", "6a", 0, 0, 0.2358], ["H", "18b", 0.0307, 0.4457, 0.1075], ["H", "18b", 0.1199, 0.2038, 0.3912], ["Se", "18b", 0.1636, 0.3871, 0.2835], ["O", "18b", 0.0641, 0.1955, 0.4311], ["O", "18b", 0.05, 0.2058, 0.7898], ["O", "18b", 0.1845, 0.4694, 0.7187], ["O", "18b", 0.182, 0.4759, 0.8446]], "relaxed_in": "r²SCAN", "starting_structure": "a measured one from the Crystallography Open Database"}, "ground_state": {"method": "r²SCAN", "program": "dft", "energy_above_hull_meV_per_atom": 0, "magnetic_order": "none"}, "notes_on_the_results": {"notes": ["The second strongest line, at 3636 cm⁻¹, is 84% as strong as the strongest, so a small error could make them change places.", "The Born charges, as means over directions and each element's atoms, are 4.09 for Sc, 0.58 for H, 2.69 for Se and −1.64 for O. A line's dipole needn't follow from the mean Born charges, since their principal values run from 0.30 to 1.18 for H, from 1.41 to 3.67 for Se and from −3.35 to −0.78 for O."]}, "run_times": {"this_property": ["r²SCAN DFPT Γ-point phonons, permittivity and Born charges with their ground state (46 atoms, 3×3×3 k-mesh, further k-points of its own for the field's response): 80 s on 16 vCPUs (AMD EPYC)."]}}